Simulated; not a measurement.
{"formula": "Bi2ZnB2O7", "space_group": "Pba2", "property": "relaxed structure and ground state", "method": {"name": "optB86b-vdW", "program": "VASP 6.6.1", "in_general": "The crystal is relaxed with density functional theory in VASP, a plane-wave PAW code, using optB86b-vdW, a nonlocal van der Waals functional, with spin. DFT starts from a learned potential's guess (PET-MAD or PET-OMat) where that lies near the starting structure, and from the starting structure too where the guess goes far. A few collinear magnetic orders are tried wherever a moment survives, and the relaxation keeps the starting symmetry unless such an order lowers it. All this is at 0 K, for perfectly ordered crystals, without zero-point energy, spin–orbit coupling or a Hubbard U. VASP gives the energies, forces and stresses, and our own optimiser moves the atoms and the cell, with the stress corrected for the finite cutoff.", "caveats": ["Spin–orbit coupling, which is left out, may narrow this gap. In our tests on 266 insulators with bismuth, pooled over methods from PBE and r²SCAN to hybrids and G₀W₀, it took 0.45 eV off the gap in the median, and up to 1.7."]}, "structure": {"cell": {"a": 10.849, "b": 10.98, "c": 4.923}, "sites": [["Bi", "4c", 0.0131, 0.1851, 0], ["Bi", "4c", 0.1783, 0.5285, -0.0029], ["Zn", "4c", 0.2409, 0.257, 0.5107], ["B", "4c", 0.014, 0.6279, 0.4538], ["B", "4c", 0.1162, 0.9782, 0.5008], ["O", "2a", 0, 0, 0.6264], ["O", "2b", 0, 0.5, 0.3597], ["O", "4c", 0.0194, 0.6397, 0.7506], ["O", "4c", 0.0879, 0.2981, 0.3293], ["O", "4c", 0.1291, 0.6742, 0.3109], ["O", "4c", 0.1343, 0.0173, 0.242], ["O", "4c", 0.1975, 0.9135, 0.6539], ["O", "4c", 0.1998, 0.172, 0.8427]], "relaxed_in": "optB86b-vdW", "starting_structure": "a measured one from the Crystallography Open Database", "before_relaxation": {"space_group": "Pba2", "cell": {"a": 10.823, "b": 11.016, "c": 4.884}, "sites": [["Bi", "4c", 0.0155, 0.1881, 0], ["Bi", "4c", 0.1813, 0.5331, 0.002], ["Zn", "4c", 0.2403, 0.2593, 0.5101], ["B", "4c", 0.0143, 0.626, 0.4534], ["B", "4c", 0.1162, 0.9792, 0.4934], ["O", "2a", 0, 0, 0.6204], ["O", "2b", 0, 0.5, 0.3654], ["O", "4c", 0.0214, 0.6423, 0.7556], ["O", "4c", 0.0863, 0.3003, 0.3263], ["O", "4c", 0.1303, 0.672, 0.3135], ["O", "4c", 0.1362, 0.0229, 0.2442], ["O", "4c", 0.1957, 0.912, 0.6478], ["O", "4c", 0.1997, 0.1749, 0.8457]]}}, "values": {"volume_Å3_per_atom": 12.22, "density_g_per_cm3": 6.99, "formation_energy_eV_per_atom": -1.921, "band_gap_eV": 2.49, "least_direct_gap_eV": 2.66, "magnetic_order": "none"}, "measured": ["Measured at an unlisted temperature: a = 10.823 Å, b = 11.016 Å and c = 4.884 Å (Li et al., Crystal Growth & Design, 2009; COD 4509555). The relaxed volume is 0.7% larger. In the measured cell, the relaxed fractional coordinates put every atom within 0.07 Å of its measured place."], "notes_on_the_results": {"notes": ["Relaxed Bi₂ZnB₂O₇: space group Pba2, 48 atoms in the primitive cell, 12.22 Å³ per atom, 6.99 g/cm³", "Neighbours: Bi1 has 8 O at 2.17 to 3.05 Å [2 more O at 3.62 to 3.70 Å]. Bi2 has 6 O at 2.19 to 2.65 Å [2 more O at 3.08 to 3.17 Å]. Zn has 4 O at 1.93 to 1.97 Å [ZnO₄ tetrahedron, angles 101 to 120°]. B1 has 4 O at 1.47 to 1.52 Å. B2 has 3 O (2 at 1.36 and 1 at 1.42 Å). O1 and O2 have 2 B at 1.42 to 1.49 Å (129 to 144° apart) and 2 Bi at 2.65 to 2.75 Å. O3 has 1 B at 1.47 Å and 2 Bi at 2.31 and 2.44 Å. O4 has 1 B at 1.50 Å, 1 Zn at 1.94 Å (B–O–Zn 125°) and 1 Bi at 2.20 Å. O5 has 1 B at 1.52 Å, 1 Zn at 1.95 Å (B–O–Zn 121°) and 2 Bi at 2.29 and 2.67 Å. O6 has 1 B at 1.36 Å and 3 Bi (1 at 2.37, 1 at 2.56 and 1 at 2.99 Å). O7 has 1 B at 1.36 Å, 1 Zn at 1.97 Å (B–O–Zn 118°) and 1 Bi at 2.50 Å. O8 has 1 Zn at 1.93 Å and 2 Bi at 2.17 and 2.19 Å. The shortest Bi–B distance is 3.05 Å, Bi–Zn 3.54 Å and Bi–Bi 3.76 Å.", "Formation energy: −1.921 eV per atom, from rhombohedral Bi (space group R-3m), hcp Zn (space group P6_3/mmc), α-rhombohedral B (space group R-3m) and O₂ molecules.", "Magnetism: no moments survive from a start with parallel spins.", "Band gap (optB86b-vdW): 2.49 eV, indirect, from a point near k = (0.22, 0, 0) to the zone-boundary point k = (0, 0, 0.5). The least direct gap is 2.66 eV, at the zone-boundary point k = (0, 0, 0.5). Spin–orbit coupling, which is left out, may narrow this gap. In our tests on 266 insulators with bismuth, pooled over methods from PBE and r²SCAN to hybrids and G₀W₀, it took 0.45 eV off the gap in the median, and up to 1.7. Here k is in the reciprocal axes of the conventional cell."]}, "run_times": {"this_calculation": ["The learned potential PET-MAD, first guess at the structure, which DFT may not use (48 atoms): 22 s on 4 vCPUs (AMD EPYC).", "VASP, optB86b-vdW single point, 2 runs (48 atoms): 5.3 min (8 k-points, spin-polarised, light settings) and 8.4 min (32 k-points) on 32 vCPUs (Intel Xeon).", "The learned potential PET-OMat, finite-difference Hessian to precondition DFT's relaxation (48 atoms): 17 s on 4 vCPUs (AMD EPYC).", "VASP, optB86b-vdW relaxation (48 atoms, 8 k-points, 4 steps): 9.5 min on 32 vCPUs (Intel Xeon).", "VASP, optB86b-vdW single point with band energies (48 atoms, 24 k-points, bands at 72 k-points): 22 min on 32 vCPUs (Intel Xeon).", "Together these used 24 vCPU-hours."]}}